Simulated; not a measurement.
{"material": "amorphous P₂Zr₂O₉ on 4H-SiC", "family": "amorphous insulators on GaN and silicon carbide", "design": {"channel": "4H-SiC", "host": "P", "guest": "Zr", "share": 0.5, "nitrogen": 0}, "what": "one periodic stack of amorphous P₂Zr₂O₉ and 4H-SiC(0001), with two interfaces", "formula": "Zr16C120H24O84P16Si120", "method": "Quenched from the melt with the learned potential PET-MAD, and partly relaxed in r²SCAN with the channel's inner planes held. The barriers use this stack's line-up, HSE06 edges for the channel, and dielectric-dependent PBE0 edges for the vibrating glass. The channel is two mirrored halves, whose backs are capped with hydrogen and face each other across a gap.", "check_against_measurements": {"summary": "Barriers for holes were compared with 18 photoemission values from three groups, mostly of simple oxides on GaN. A change of insulator within one group's values was 0.63 eV off, against 1.03 eV for predicting no change, but among the metal oxides alone it was hardly better than predicting no change. Barriers for electrons failed the same check (1.6 eV off, no better than no change), and oxynitrides, the interface's own dipole and the other properties are unchecked.", "properties": {"barrier for holes": {"bar": "missed, with an error in a change of 0.63 eV, where 0.5 was allowed and predicting no change gives 1.03", "least_change_taken_as_resolved": "0.65 eV"}}, "failed": {"barrier for electrons": "an error in a change of 1.63 eV, against a bar of 0.50 and 1.60 for predicting no change"}}, "known_limit": "Against 12 measured cases on GaN and SiC, ten of this method's conduction edges were within about 0.8 eV, as often high as low. MgO's was about 3 eV too low, and that of an oxide of Al and Ti 1.5 eV too high. So a change in the barrier for electrons between insulators was no better than predicting none.", "caveats": ["By our own rule, a cell is partly crystallised if its cations' strongest Bragg peak is over half a perfect crystal's. Glassy ones have 0.15 to 0.4 of it, and some lie between.", "The hybrid's gaps of these glasses can miss those of real films by about 2 eV either way. Silica's is 9.9 eV against a measured 8.9 (Afanas'ev and Stesmans, 2000), and MgO's barriers on GaN are 2.3 eV for holes and 0.1 for electrons, against a measured 1.2 and 2.8 (Supardan and colleagues, 2019)."], "quench_ps": 13.8, "partly_crystallised": false, "strongest_bragg_peak_of_the_cations": 0.305, "barriers_ev": {"electrons": 2.434, "holes": 2.039}, "r2scan_gap_at_one_k_point_ev": 0.026, "largest_force_left_ev_angstrom": 0.962, "structure_from_learned_potential": {"lattice_angstrom": [[9.228, 5.328, 0.0], [-9.228, 5.328, 0.0], [0.0, 0.0, 48.293]], "sites_fractional": [["Si", 0.999, 0.509, 0.5699], ["Si", 0.1706, 0.8335, 0.5657], ["Si", 0.0047, 0.0032, 0.567], ["Si", 0.1655, 0.3395, 0.5663], ["Si", 0.3305, 0.6617, 0.5686], ["Si", 0.3287, 0.1724, 0.5682], ["Si", 0.5089, 0.5054, 0.5665], ["Si", 0.6682, 0.8353, 0.5687], ["Si", 0.4987, 0.0028, 0.5677], ["Si", 0.6611, 0.3313, 0.5688], ["Si", 0.8366, 0.6724, 0.5683], ["Si", 0.8313, 0.1669, 0.5677], ["C", 0.1687, 0.6655, 0.5538], ["C", 0.3336, 0.007, 0.5547], ["C", 0.1655, 0.1716, 0.5541], ["C", 0.3368, 0.5015, 0.5543], ["C", 0.4978, 0.8324, 0.5561], ["C", 0.4971, 0.3323, 0.5545], ["C", 0.6715, 0.6728, 0.5538], ["C", 0.8359, 0.0014, 0.555], ["C", 0.6658, 0.1683, 0.5541], ["C", 0.829, 0.5008, 0.5557], ["C", 0.0029, 0.8363, 0.5539], ["C", 0.9977, 0.338, 0.5553], ["Si", 0.1671, 0.6658, 0.5154], ["Si", 0.3338, 0.0021, 0.5156], ["Si", 0.1665, 0.1674, 0.5151], ["Si", 0.334, 0.5007, 0.5153], ["Si", 0.4991, 0.8326, 0.5162], ["Si", 0.4994, 0.3324, 0.5155], ["Si", 0.668, 0.668, 0.5154], ["Si", 0.8336, 0.9999, 0.5157], ["Si", 0.6667, 0.1674, 0.5156], ["Si", 0.8324, 0.4999, 0.5163], ["Si", 0.9998, 0.8335, 0.5153], ["Si", 0.9991, 0.3346, 0.5159], ["C", 0.1667, 0.5, 0.5024], ["C", 0.3333, 0.8333, 0.5024], ["C", 0.1667, 1.0, 0.5024], ["C", 0.3333, 0.3333, 0.5024], ["C", 0.5, 0.6667, 0.5024], ["C", 0.5, 0.1667, 0.5024], ["C", 0.6667, 0.5, 0.5024], ["C", 0.8333, 0.8333, 0.5024], ["C", 0.6667, 1.0, 0.5024], ["C", 0.8333, 0.3333, 0.5024], ["C", 0.0, 0.6667, 0.5024], ["C", 0.0, 0.1667, 0.5024], ["Si", 0.1667, 0.5, 0.4632], ["Si", 0.3333, 0.8333, 0.4632], ["Si", 0.1667, 1.0, 0.4632], ["Si", 0.3333, 0.3333, 0.4632], ["Si", 0.5, 0.6667, 0.4632], ["Si", 0.5, 0.1667, 0.4632], ["Si", 0.6667, 0.5, 0.4632], ["Si", 0.8333, 0.8333, 0.4632], ["Si", 0.6667, 1.0, 0.4632], ["Si", 0.8333, 0.3333, 0.4632], ["Si", 0.0, 0.6667, 0.4632], ["Si", 0.0, 0.1667, 0.4632], ["C", 0.1667, 0.6667, 0.4501], ["C", 0.3333, 0.0, 0.4501], ["C", 0.1667, 0.1667, 0.4501], ["C", 0.3333, 0.5, 0.4501], ["C", 0.5, 0.8333, 0.4501], ["C", 0.5, 0.3333, 0.4501], ["C", 0.6667, 0.6667, 0.4501], ["C", 0.8333, 0.0, 0.4501], ["C", 0.6667, 0.1667, 0.4501], ["C", 0.8333, 0.5, 0.4501], ["C", 0.0, 0.8333, 0.4501], ["C", 0.0, 0.3333, 0.4501], ["Si", 0.1667, 0.6667, 0.411], ["Si", 0.3333, 0.0, 0.411], ["Si", 0.1667, 0.1667, 0.411], ["Si", 0.3333, 0.5, 0.411], ["Si", 0.5, 0.8333, 0.411], ["Si", 0.5, 0.3333, 0.411], ["Si", 0.6667, 0.6667, 0.411], ["Si", 0.8333, 0.0, 0.411], ["Si", 0.6667, 0.1667, 0.411], ["Si", 0.8333, 0.5, 0.411], ["Si", 0.0, 0.8333, 0.411], ["Si", 0.0, 0.3333, 0.411], ["C", 1.0, 0.5, 0.3981], ["C", 0.1667, 0.8333, 0.3981], ["C", 0.0, 0.0, 0.3981], ["C", 0.1667, 0.3333, 0.3981], ["C", 0.3333, 0.6667, 0.3981], ["C", 0.3333, 0.1667, 0.3981], ["C", 0.5, 0.5, 0.3981], ["C", 0.6667, 0.8333, 0.3981], ["C", 0.5, 1.0, 0.3981], ["C", 0.6667, 0.3333, 0.3981], ["C", 0.8333, 0.6667, 0.3981], ["C", 0.8333, 0.1667, 0.3981], ["Si", 1.0, 0.5, 0.3589], ["Si", 0.1667, 0.8333, 0.3589], ["Si", 0.0, 0.0, 0.3589], ["Si", 0.1667, 0.3333, 0.3589], ["Si", 0.3333, 0.6667, 0.3589], ["Si", 0.3333, 0.1667, 0.3589], ["Si", 0.5, 0.5, 0.3589], ["Si", 0.6667, 0.8333, 0.3589], ["Si", 0.5, 1.0, 0.3589], ["Si", 0.6667, 0.3333, 0.3589], ["Si", 0.8333, 0.6667, 0.3589], ["Si", 0.8333, 0.1667, 0.3589], ["C", 0.1667, 0.6667, 0.3459], ["C", 0.3333, 0.0, 0.3459], ["C", 0.1667, 0.1667, 0.3459], ["C", 0.3333, 0.5, 0.3459], ["C", 0.5, 0.8333, 0.3459], ["C", 0.5, 0.3333, 0.3459], ["C", 0.6667, 0.6667, 0.3459], ["C", 0.8333, 0.0, 0.3459], ["C", 0.6667, 0.1667, 0.3459], ["C", 0.8333, 0.5, 0.3459], ["C", 0.0, 0.8333, 0.3459], ["C", 0.0, 0.3333, 0.3459], ["H", 0.1667, 0.6667, 0.3237], ["H", 0.3333, 0.0, 0.3237], ["H", 0.1667, 0.1667, 0.3237], ["H", 0.3333, 0.5, 0.3237], ["H", 0.5, 0.8333, 0.3237], ["H", 0.5, 0.3333, 0.3237], ["H", 0.6667, 0.6667, 0.3237], ["H", 0.8333, 0.0, 0.3237], ["H", 0.6667, 0.1667, 0.3237], ["H", 0.8333, 0.5, 0.3237], ["H", 0.0, 0.8333, 0.3237], ["H", 0.0, 0.3333, 0.3237], ["Si", 0.0084, 0.4988, 0.9987], ["Si", 0.163, 0.8348, 0.9986], ["Si", 0.9972, 0.9977, 0.999], ["Si", 0.1652, 0.3323, 0.0012], ["Si", 0.3365, 0.6756, 0.0017], ["Si", 0.3359, 0.1674, 0.9992], ["Si", 0.4998, 0.5075, 0.999], ["Si", 0.6636, 0.8332, 0.9991], ["Si", 0.4999, 0.9996, 0.0012], ["Si", 0.6672, 0.3323, 0.9987], ["Si", 0.8322, 0.6664, 0.9981], ["Si", 0.8276, 0.1648, 0.9995], ["C", 0.1653, 0.6687, 0.0129], ["C", 0.331, 1.0, 0.0129], ["C", 0.1676, 0.1663, 0.0124], ["C", 0.3318, 0.5019, 0.0131], ["C", 0.5023, 0.8363, 0.015], ["C", 0.5013, 0.3375, 0.0118], ["C", 0.6676, 0.6678, 0.013], ["C", 0.832, 0.0004, 0.0124], ["C", 0.6654, 0.1689, 0.014], ["C", 0.8375, 0.4995, 0.011], ["C", 0.9968, 0.8318, 0.013], ["C", 0.9984, 0.3312, 0.0133], ["Si", 0.1658, 0.6671, 0.0518], ["Si", 0.3325, 0.9999, 0.0518], ["Si", 0.1669, 0.1662, 0.0517], ["Si", 0.3335, 0.5004, 0.0521], ["Si", 0.5009, 0.834, 0.0527], ["Si", 0.5004, 0.3341, 0.0514], ["Si", 0.6672, 0.6671, 0.0516], ["Si", 0.8328, 0.9997, 0.0515], ["Si", 0.6666, 0.1674, 0.0522], ["Si", 0.8345, 0.5, 0.051], ["Si", 0.9989, 0.8327, 0.0516], ["Si", 0.9993, 0.333, 0.0521], ["C", 0.1667, 0.5, 0.0651], ["C", 0.3333, 0.8333, 0.0651], ["C", 0.1667, 1.0, 0.0651], ["C", 0.3333, 0.3333, 0.0651], ["C", 0.5, 0.6667, 0.0651], ["C", 0.5, 0.1667, 0.0651], ["C", 0.6667, 0.5, 0.0651], ["C", 0.8333, 0.8333, 0.0651], ["C", 0.6667, 1.0, 0.0651], ["C", 0.8333, 0.3333, 0.0651], ["C", 0.0, 0.6667, 0.0651], ["C", 0.0, 0.1667, 0.0651], ["Si", 0.1667, 0.5, 0.1043], ["Si", 0.3333, 0.8333, 0.1043], ["Si", 0.1667, 1.0, 0.1043], ["Si", 0.3333, 0.3333, 0.1043], ["Si", 0.5, 0.6667, 0.1043], ["Si", 0.5, 0.1667, 0.1043], ["Si", 0.6667, 0.5, 0.1043], ["Si", 0.8333, 0.8333, 0.1043], ["Si", 0.6667, 1.0, 0.1043], ["Si", 0.8333, 0.3333, 0.1043], ["Si", 0.0, 0.6667, 0.1043], ["Si", 0.0, 0.1667, 0.1043], ["C", 0.1667, 0.6667, 0.1173], ["C", 0.3333, 0.0, 0.1173], ["C", 0.1667, 0.1667, 0.1173], ["C", 0.3333, 0.5, 0.1173], ["C", 0.5, 0.8333, 0.1173], ["C", 0.5, 0.3333, 0.1173], ["C", 0.6667, 0.6667, 0.1173], ["C", 0.8333, 0.0, 0.1173], ["C", 0.6667, 0.1667, 0.1173], ["C", 0.8333, 0.5, 0.1173], ["C", 0.0, 0.8333, 0.1173], ["C", 0.0, 0.3333, 0.1173], ["Si", 0.1667, 0.6667, 0.1564], ["Si", 0.3333, 0.0, 0.1564], ["Si", 0.1667, 0.1667, 0.1564], ["Si", 0.3333, 0.5, 0.1564], ["Si", 0.5, 0.8333, 0.1564], ["Si", 0.5, 0.3333, 0.1564], ["Si", 0.6667, 0.6667, 0.1564], ["Si", 0.8333, 0.0, 0.1564], ["Si", 0.6667, 0.1667, 0.1564], ["Si", 0.8333, 0.5, 0.1564], ["Si", 0.0, 0.8333, 0.1564], ["Si", 0.0, 0.3333, 0.1564], ["C", 1.0, 0.5, 0.1693], ["C", 0.1667, 0.8333, 0.1693], ["C", 0.0, 0.0, 0.1693], ["C", 0.1667, 0.3333, 0.1693], ["C", 0.3333, 0.6667, 0.1693], ["C", 0.3333, 0.1667, 0.1693], ["C", 0.5, 0.5, 0.1693], ["C", 0.6667, 0.8333, 0.1693], ["C", 0.5, 1.0, 0.1693], ["C", 0.6667, 0.3333, 0.1693], ["C", 0.8333, 0.6667, 0.1693], ["C", 0.8333, 0.1667, 0.1693], ["Si", 1.0, 0.5, 0.2085], ["Si", 0.1667, 0.8333, 0.2085], ["Si", 0.0, 0.0, 0.2085], ["Si", 0.1667, 0.3333, 0.2085], ["Si", 0.3333, 0.6667, 0.2085], ["Si", 0.3333, 0.1667, 0.2085], ["Si", 0.5, 0.5, 0.2085], ["Si", 0.6667, 0.8333, 0.2085], ["Si", 0.5, 1.0, 0.2085], ["Si", 0.6667, 0.3333, 0.2085], ["Si", 0.8333, 0.6667, 0.2085], ["Si", 0.8333, 0.1667, 0.2085], ["C", 0.1667, 0.6667, 0.2216], ["C", 0.3333, 0.0, 0.2216], ["C", 0.1667, 0.1667, 0.2216], ["C", 0.3333, 0.5, 0.2216], ["C", 0.5, 0.8333, 0.2216], ["C", 0.5, 0.3333, 0.2216], ["C", 0.6667, 0.6667, 0.2216], ["C", 0.8333, 0.0, 0.2216], ["C", 0.6667, 0.1667, 0.2216], ["C", 0.8333, 0.5, 0.2216], ["C", 0.0, 0.8333, 0.2216], ["C", 0.0, 0.3333, 0.2216], ["H", 0.1667, 0.6667, 0.2438], ["H", 0.3333, 0.0, 0.2438], ["H", 0.1667, 0.1667, 0.2438], ["H", 0.3333, 0.5, 0.2438], ["H", 0.5, 0.8333, 0.2438], ["H", 0.5, 0.3333, 0.2438], ["H", 0.6667, 0.6667, 0.2438], ["H", 0.8333, 0.0, 0.2438], ["H", 0.6667, 0.1667, 0.2438], ["H", 0.8333, 0.5, 0.2438], ["H", 0.0, 0.8333, 0.2438], ["H", 0.0, 0.3333, 0.2438], ["O", 0.3611, 0.4573, 0.6362], ["O", 0.5016, 0.011, 0.6009], ["O", 0.5827, 0.9198, 0.9199], ["P", 0.1556, 0.8086, 0.6928], ["O", 0.8088, 0.6539, 0.7496], ["O", 0.8208, 0.6523, 0.9644], ["O", 0.1657, 0.354, 0.6004], ["O", 0.1502, 0.8384, 0.9655], ["P", 0.3606, 0.0174, 0.8342], ["O", 0.6532, 0.4457, 0.7049], ["Zr", 0.6574, 0.4925, 0.9389], ["O", 0.4424, 0.3417, 0.9253], ["P", 0.9346, 0.2877, 0.8951], ["O", 0.81, 0.1669, 0.9665], ["P", 0.1622, 0.087, 0.6234], ["O", 0.2204, 0.0858, 0.9206], ["P", 0.1488, 0.6982, 0.7657], ["O", 0.0528, 0.7518, 0.9073], ["O", 0.7996, 0.7004, 0.8743], ["Zr", 0.0457, 0.7248, 0.629], ["O", 0.5408, 0.5124, 0.5989], ["O", 0.4477, 0.4886, 0.7102], ["O", 0.4196, 0.9952, 0.8086], ["O", 0.6453, 0.5671, 0.6507], ["O", 0.1291, 0.2145, 0.7045], ["O", 0.3468, 0.6959, 0.9691], ["Zr", 0.6472, 0.9516, 0.6889], ["O", 0.9796, 0.203, 0.8786], ["O", 0.4888, 0.0826, 0.7531], ["O", 0.4256, 0.7035, 0.8969], ["O", 0.7658, 0.4853, 0.9085], ["O", 0.2934, 0.857, 0.7107], ["Zr", 0.3404, 0.5912, 0.7238], ["P", 0.1327, 0.2253, 0.7365], ["P", 0.8218, 0.394, 0.6615], ["O", 0.0145, 0.6926, 0.7063], ["O", 0.1495, 0.7079, 0.7986], ["O", 0.9799, 0.8087, 0.8001], ["P", 0.6472, 0.1542, 0.7435], ["O", 0.8576, 0.6973, 0.6019], ["O", 0.1704, 0.4956, 0.7008], ["O", 0.8778, 0.3938, 0.6914], ["O", 0.8603, 0.9722, 0.7762], ["O", 0.6636, 0.3313, 0.9645], ["Zr", 0.7462, 0.7531, 0.6329], ["Zr", 0.3059, 0.035, 0.732], ["O", 0.4153, 0.2405, 0.7202], ["P", 0.5388, 0.858, 0.8891], ["O", 0.9799, 0.6447, 0.8392], ["Zr", 0.9396, 0.8567, 0.757], ["O", 0.6817, 0.8501, 0.8796], ["O", 0.6468, 0.1115, 0.7135], ["P", 0.2511, 0.4815, 0.6216], ["P", 0.4884, 0.3768, 0.7012], ["O", 0.2515, 0.5212, 0.9308], ["O", 0.6359, 0.3125, 0.6027], ["P", 0.0626, 0.761, 0.8182], ["O", 0.5078, 0.9415, 0.8689], ["P", 0.7555, 0.7748, 0.8954], ["O", 0.2372, 0.3727, 0.7475], ["O", 0.5063, 0.0046, 0.9685], ["O", 0.5812, 0.0, 0.656], ["O", 0.7331, 0.3165, 0.7478], ["Zr", 0.9293, 0.6025, 0.8826], ["Zr", 0.6616, 0.1437, 0.626], ["O", 0.4309, 0.3173, 0.6724], ["O", 0.1729, 0.7615, 0.6643], ["O", 0.1556, 0.9576, 0.6951], ["O", 0.4716, 0.1284, 0.9244], ["O", 0.1796, 0.8255, 0.5982], ["O", 0.7749, 0.2151, 0.9047], ["O", 0.0053, 0.5409, 0.6023], ["O", 0.9995, 0.9908, 0.9661], ["O", 0.9807, 0.4427, 0.8853], ["P", 0.3703, 0.1829, 0.9328], ["O", 0.9238, 0.2242, 0.7956], ["O", 0.6407, 0.6625, 0.9164], ["O", 0.1133, 0.1585, 0.6453], ["O", 0.2036, 0.9867, 0.6361], ["O", 0.0096, 0.567, 0.7565], ["O", 0.9723, 0.186, 0.7448], ["O", 0.5021, 0.5273, 0.9655], ["O", 0.8879, 0.5465, 0.6515], ["O", 0.2797, 0.6892, 0.7568], ["O", 0.1833, 0.8926, 0.8354], ["O", 0.6425, 0.821, 0.9663], ["O", 0.8744, 0.2995, 0.6466], ["O", 0.1532, 0.0978, 0.7482], ["Zr", 0.6491, 0.1209, 0.9387], ["Zr", 0.0439, 0.3283, 0.6766], ["O", 0.881, 0.8845, 0.9128], ["O", 0.0425, 0.4884, 0.9645], ["O", 0.5006, 0.7727, 0.7086], ["O", 0.0067, 0.3102, 0.9266], ["O", 0.0336, 0.0169, 0.6013], ["Zr", 0.5194, 0.3897, 0.6333], ["P", 0.8744, 0.1221, 0.7729], ["P", 0.1187, 0.4208, 0.9463], ["O", 0.8154, 0.1536, 0.6008], ["O", 0.1509, 0.8431, 0.7566], ["O", 0.9451, 0.827, 0.6503], ["O", 0.7479, 0.8631, 0.6674], ["O", 0.717, 0.0794, 0.761], ["O", 0.8835, 0.1194, 0.6838], ["Zr", 0.4734, 0.6914, 0.9396], ["O", 0.3167, 0.6246, 0.6033], ["O", 0.305, 0.1934, 0.6036], ["O", 0.6571, 0.3061, 0.6552], ["O", 0.1549, 0.3303, 0.9671], ["Zr", 0.8416, 0.5184, 0.7275], ["Zr", 0.0545, 0.8958, 0.9352], ["Zr", 0.9672, 0.9804, 0.6813], ["O", 0.3424, 0.1697, 0.9654], ["O", 0.1485, 0.4775, 0.6436], ["O", 0.9042, 0.9072, 0.719], ["O", 0.6756, 0.8326, 0.602]]}, "structure_after_r2scan": {"lattice_angstrom": [[9.228, 5.328, 0.0], [-9.228, 5.328, 0.0], [0.0, 0.0, 48.293]], "sites_fractional": [["Si", 0.9985, 0.504, 0.5691], ["Si", 0.1689, 0.832, 0.5672], ["Si", 0.0044, 0.0017, 0.5672], ["Si", 0.1671, 0.3384, 0.5659], ["Si", 0.3318, 0.6602, 0.5687], ["Si", 0.3283, 0.1698, 0.568], ["Si", 0.5106, 0.5036, 0.5672], ["Si", 0.6691, 0.833, 0.5688], ["Si", 0.4979, 0.999, 0.5678], ["Si", 0.6604, 0.3273, 0.569], ["Si", 0.8366, 0.6682, 0.5677], ["Si", 0.8308, 0.1638, 0.5676], ["C", 0.1685, 0.6647, 0.5544], ["C", 0.332, 0.0031, 0.5551], ["C", 0.1652, 0.1693, 0.5541], ["C", 0.3382, 0.5002, 0.5543], ["C", 0.4982, 0.8299, 0.5559], ["C", 0.4969, 0.3304, 0.5547], ["C", 0.6712, 0.6698, 0.5538], ["C", 0.8355, 0.9988, 0.5549], ["C", 0.6647, 0.1648, 0.5541], ["C", 0.8281, 0.4965, 0.5553], ["C", 0.0023, 0.8343, 0.5542], ["C", 0.9975, 0.3345, 0.5551], ["Si", 0.1675, 0.6664, 0.5157], ["Si", 0.3336, 0.0014, 0.5158], ["Si", 0.1667, 0.1672, 0.5152], ["Si", 0.335, 0.5009, 0.5154], ["Si", 0.4996, 0.8324, 0.5162], ["Si", 0.4995, 0.3325, 0.5157], ["Si", 0.6681, 0.6679, 0.5154], ["Si", 0.834, 0.9996, 0.5158], ["Si", 0.6667, 0.1671, 0.5156], ["Si", 0.8323, 0.4991, 0.5161], ["Si", 0.0002, 0.8336, 0.5155], ["Si", 0.9993, 0.3341, 0.5158], ["C", 0.1667, 0.5, 0.5024], ["C", 0.3333, 0.8333, 0.5024], ["C", 0.1667, 1.0, 0.5024], ["C", 0.3333, 0.3333, 0.5024], ["C", 0.5, 0.6667, 0.5024], ["C", 0.5, 0.1667, 0.5024], ["C", 0.6667, 0.5, 0.5024], ["C", 0.8333, 0.8333, 0.5024], ["C", 0.6667, 1.0, 0.5024], ["C", 0.8333, 0.3333, 0.5024], ["C", 0.0, 0.6667, 0.5024], ["C", 0.0, 0.1667, 0.5024], ["Si", 0.1667, 0.5, 0.4632], ["Si", 0.3333, 0.8333, 0.4632], ["Si", 0.1667, 1.0, 0.4632], ["Si", 0.3333, 0.3333, 0.4632], ["Si", 0.5, 0.6667, 0.4632], ["Si", 0.5, 0.1667, 0.4632], ["Si", 0.6667, 0.5, 0.4632], ["Si", 0.8333, 0.8333, 0.4632], ["Si", 0.6667, 1.0, 0.4632], ["Si", 0.8333, 0.3333, 0.4632], ["Si", 0.0, 0.6667, 0.4632], ["Si", 0.0, 0.1667, 0.4632], ["C", 0.1667, 0.6667, 0.4501], ["C", 0.3333, 0.0, 0.4501], ["C", 0.1667, 0.1667, 0.4501], ["C", 0.3333, 0.5, 0.4501], ["C", 0.5, 0.8333, 0.4501], ["C", 0.5, 0.3333, 0.4501], ["C", 0.6667, 0.6667, 0.4501], ["C", 0.8333, 0.0, 0.4501], ["C", 0.6667, 0.1667, 0.4501], ["C", 0.8333, 0.5, 0.4501], ["C", 0.0, 0.8333, 0.4501], ["C", 0.0, 0.3333, 0.4501], ["Si", 0.1667, 0.6667, 0.411], ["Si", 0.3333, 0.0, 0.411], ["Si", 0.1667, 0.1667, 0.411], ["Si", 0.3333, 0.5, 0.411], ["Si", 0.5, 0.8333, 0.411], ["Si", 0.5, 0.3333, 0.411], ["Si", 0.6667, 0.6667, 0.411], ["Si", 0.8333, 0.0, 0.411], ["Si", 0.6667, 0.1667, 0.411], ["Si", 0.8333, 0.5, 0.411], ["Si", 0.0, 0.8333, 0.411], ["Si", 0.0, 0.3333, 0.411], ["C", 1.0, 0.5, 0.3981], ["C", 0.1667, 0.8333, 0.3981], ["C", 0.0, 0.0, 0.3981], ["C", 0.1667, 0.3333, 0.3981], ["C", 0.3333, 0.6667, 0.3981], ["C", 0.3333, 0.1667, 0.3981], ["C", 0.5, 0.5, 0.3981], ["C", 0.6667, 0.8333, 0.3981], ["C", 0.5, 1.0, 0.3981], ["C", 0.6667, 0.3333, 0.3981], ["C", 0.8333, 0.6667, 0.3981], ["C", 0.8333, 0.1667, 0.3981], ["Si", 1.0, 0.5, 0.3589], ["Si", 0.1667, 0.8333, 0.3589], ["Si", 0.0, 0.0, 0.3589], ["Si", 0.1667, 0.3333, 0.3589], ["Si", 0.3333, 0.6667, 0.3589], ["Si", 0.3333, 0.1667, 0.3589], ["Si", 0.5, 0.5, 0.3589], ["Si", 0.6667, 0.8333, 0.3589], ["Si", 0.5, 1.0, 0.3589], ["Si", 0.6667, 0.3333, 0.3589], ["Si", 0.8333, 0.6667, 0.3589], ["Si", 0.8333, 0.1667, 0.3589], ["C", 0.1667, 0.6667, 0.3459], ["C", 0.3333, 0.0, 0.3459], ["C", 0.1667, 0.1667, 0.3459], ["C", 0.3333, 0.5, 0.3459], ["C", 0.5, 0.8333, 0.3459], ["C", 0.5, 0.3333, 0.3459], ["C", 0.6667, 0.6667, 0.3459], ["C", 0.8333, 0.0, 0.3459], ["C", 0.6667, 0.1667, 0.3459], ["C", 0.8333, 0.5, 0.3459], ["C", 0.0, 0.8333, 0.3459], ["C", 0.0, 0.3333, 0.3459], ["H", 0.1667, 0.6667, 0.3237], ["H", 0.3333, 0.0, 0.3237], ["H", 0.1667, 0.1667, 0.3237], ["H", 0.3333, 0.5, 0.3237], ["H", 0.5, 0.8333, 0.3237], ["H", 0.5, 0.3333, 0.3237], ["H", 0.6667, 0.6667, 0.3237], ["H", 0.8333, 0.0, 0.3237], ["H", 0.6667, 0.1667, 0.3237], ["H", 0.8333, 0.5, 0.3237], ["H", 0.0, 0.8333, 0.3237], ["H", 0.0, 0.3333, 0.3237], ["Si", 0.0086, 0.4977, 0.9984], ["Si", 0.1648, 0.8345, 0.9985], ["Si", 0.9988, 0.9982, 0.9988], ["Si", 0.166, 0.3316, 0.0013], ["Si", 0.3368, 0.6741, 0.0013], ["Si", 0.3365, 0.1671, 0.9991], ["Si", 0.4999, 0.5062, 0.9989], ["Si", 0.6645, 0.8329, 0.9988], ["Si", 0.5006, 0.9991, 0.0011], ["Si", 0.6676, 0.3318, 0.9986], ["Si", 0.833, 0.666, 0.9979], ["Si", 0.829, 0.1647, 0.9994], ["C", 0.1649, 0.6671, 0.0127], ["C", 0.331, 0.9991, 0.0129], ["C", 0.1677, 0.1652, 0.0123], ["C", 0.3316, 0.5005, 0.0131], ["C", 0.5015, 0.8344, 0.0149], ["C", 0.5009, 0.3359, 0.0118], ["C", 0.6672, 0.6663, 0.0129], ["C", 0.8317, 0.9987, 0.0124], ["C", 0.665, 0.1674, 0.0139], ["C", 0.8374, 0.4983, 0.0108], ["C", 0.9965, 0.8304, 0.0129], ["C", 0.9982, 0.3299, 0.0132], ["Si", 0.1662, 0.6671, 0.0517], ["Si", 0.333, 1.0, 0.0518], ["Si", 0.1672, 0.1663, 0.0517], ["Si", 0.3339, 0.5006, 0.052], ["Si", 0.5013, 0.8342, 0.0526], ["Si", 0.5006, 0.3343, 0.0513], ["Si", 0.6676, 0.6674, 0.0516], ["Si", 0.8332, 0.9998, 0.0515], ["Si", 0.667, 0.1675, 0.0521], ["Si", 0.8349, 0.5002, 0.051], ["Si", 0.9994, 0.8328, 0.0516], ["Si", 0.9995, 0.3331, 0.052], ["C", 0.1667, 0.5, 0.0651], ["C", 0.3333, 0.8333, 0.0651], ["C", 0.1667, 1.0, 0.0651], ["C", 0.3333, 0.3333, 0.0651], ["C", 0.5, 0.6667, 0.0651], ["C", 0.5, 0.1667, 0.0651], ["C", 0.6667, 0.5, 0.0651], ["C", 0.8333, 0.8333, 0.0651], ["C", 0.6667, 1.0, 0.0651], ["C", 0.8333, 0.3333, 0.0651], ["C", 0.0, 0.6667, 0.0651], ["C", 0.0, 0.1667, 0.0651], ["Si", 0.1667, 0.5, 0.1043], ["Si", 0.3333, 0.8333, 0.1043], ["Si", 0.1667, 1.0, 0.1043], ["Si", 0.3333, 0.3333, 0.1043], ["Si", 0.5, 0.6667, 0.1043], ["Si", 0.5, 0.1667, 0.1043], ["Si", 0.6667, 0.5, 0.1043], ["Si", 0.8333, 0.8333, 0.1043], ["Si", 0.6667, 1.0, 0.1043], ["Si", 0.8333, 0.3333, 0.1043], ["Si", 0.0, 0.6667, 0.1043], ["Si", 0.0, 0.1667, 0.1043], ["C", 0.1667, 0.6667, 0.1173], ["C", 0.3333, 0.0, 0.1173], ["C", 0.1667, 0.1667, 0.1173], ["C", 0.3333, 0.5, 0.1173], ["C", 0.5, 0.8333, 0.1173], ["C", 0.5, 0.3333, 0.1173], ["C", 0.6667, 0.6667, 0.1173], ["C", 0.8333, 0.0, 0.1173], ["C", 0.6667, 0.1667, 0.1173], ["C", 0.8333, 0.5, 0.1173], ["C", 0.0, 0.8333, 0.1173], ["C", 0.0, 0.3333, 0.1173], ["Si", 0.1667, 0.6667, 0.1564], ["Si", 0.3333, 0.0, 0.1564], ["Si", 0.1667, 0.1667, 0.1564], ["Si", 0.3333, 0.5, 0.1564], ["Si", 0.5, 0.8333, 0.1564], ["Si", 0.5, 0.3333, 0.1564], ["Si", 0.6667, 0.6667, 0.1564], ["Si", 0.8333, 0.0, 0.1564], ["Si", 0.6667, 0.1667, 0.1564], ["Si", 0.8333, 0.5, 0.1564], ["Si", 0.0, 0.8333, 0.1564], ["Si", 0.0, 0.3333, 0.1564], ["C", 1.0, 0.5, 0.1693], ["C", 0.1667, 0.8333, 0.1693], ["C", 0.0, 0.0, 0.1693], ["C", 0.1667, 0.3333, 0.1693], ["C", 0.3333, 0.6667, 0.1693], ["C", 0.3333, 0.1667, 0.1693], ["C", 0.5, 0.5, 0.1693], ["C", 0.6667, 0.8333, 0.1693], ["C", 0.5, 1.0, 0.1693], ["C", 0.6667, 0.3333, 0.1693], ["C", 0.8333, 0.6667, 0.1693], ["C", 0.8333, 0.1667, 0.1693], ["Si", 1.0, 0.5, 0.2085], ["Si", 0.1667, 0.8333, 0.2085], ["Si", 0.0, 0.0, 0.2085], ["Si", 0.1667, 0.3333, 0.2085], ["Si", 0.3333, 0.6667, 0.2085], ["Si", 0.3333, 0.1667, 0.2085], ["Si", 0.5, 0.5, 0.2085], ["Si", 0.6667, 0.8333, 0.2085], ["Si", 0.5, 1.0, 0.2085], ["Si", 0.6667, 0.3333, 0.2085], ["Si", 0.8333, 0.6667, 0.2085], ["Si", 0.8333, 0.1667, 0.2085], ["C", 0.1667, 0.6667, 0.2216], ["C", 0.3333, 0.0, 0.2216], ["C", 0.1667, 0.1667, 0.2216], ["C", 0.3333, 0.5, 0.2216], ["C", 0.5, 0.8333, 0.2216], ["C", 0.5, 0.3333, 0.2216], ["C", 0.6667, 0.6667, 0.2216], ["C", 0.8333, 0.0, 0.2216], ["C", 0.6667, 0.1667, 0.2216], ["C", 0.8333, 0.5, 0.2216], ["C", 0.0, 0.8333, 0.2216], ["C", 0.0, 0.3333, 0.2216], ["H", 0.1667, 0.6667, 0.2438], ["H", 0.3333, 0.0, 0.2438], ["H", 0.1667, 0.1667, 0.2438], ["H", 0.3333, 0.5, 0.2438], ["H", 0.5, 0.8333, 0.2438], ["H", 0.5, 0.3333, 0.2438], ["H", 0.6667, 0.6667, 0.2438], ["H", 0.8333, 0.0, 0.2438], ["H", 0.6667, 0.1667, 0.2438], ["H", 0.8333, 0.5, 0.2438], ["H", 0.0, 0.8333, 0.2438], ["H", 0.0, 0.3333, 0.2438], ["O", 0.367, 0.4588, 0.636], ["O", 0.4954, 0.9996, 0.601], ["O", 0.5841, 0.915, 0.9197], ["P", 0.1479, 0.7775, 0.6938], ["O", 0.7942, 0.6079, 0.748], ["O", 0.8219, 0.6517, 0.9641], ["O", 0.1725, 0.3552, 0.5998], ["O", 0.1509, 0.8365, 0.9655], ["P", 0.3034, 0.0228, 0.8223], ["O", 0.6412, 0.4017, 0.7048], ["Zr", 0.6572, 0.4892, 0.939], ["O", 0.4423, 0.3381, 0.9251], ["P", 0.9355, 0.2829, 0.8956], ["O", 0.81, 0.1648, 0.9665], ["P", 0.1602, 0.093, 0.6237], ["O", 0.2207, 0.0814, 0.9206], ["P", 0.1302, 0.6513, 0.7652], ["O", 0.0488, 0.7453, 0.9081], ["O", 0.803, 0.6974, 0.8744], ["Zr", 0.0337, 0.6946, 0.6291], ["O", 0.5483, 0.5114, 0.5997], ["O", 0.4383, 0.4443, 0.7129], ["O", 0.3045, 0.0297, 0.7915], ["O", 0.6482, 0.5377, 0.6507], ["O", 0.1062, 0.1628, 0.7046], ["O", 0.3457, 0.692, 0.9686], ["Zr", 0.6309, 0.9052, 0.6883], ["O", 0.9787, 0.1975, 0.8785], ["O", 0.4851, 0.0349, 0.7527], ["O", 0.4265, 0.6997, 0.8967], ["O", 0.764, 0.4766, 0.9088], ["O", 0.2903, 0.8321, 0.7107], ["Zr", 0.3235, 0.5431, 0.7229], ["P", 0.1103, 0.1776, 0.7364], ["P", 0.8163, 0.3656, 0.6624], ["O", 0.0144, 0.6491, 0.7067], ["O", 0.1363, 0.6701, 0.7982], ["O", 0.9562, 0.7592, 0.7981], ["P", 0.647, 0.1099, 0.7461], ["O", 0.8538, 0.6809, 0.6014], ["O", 0.1621, 0.4452, 0.6983], ["O", 0.8621, 0.3552, 0.6922], ["O", 0.8325, 0.9151, 0.7753], ["O", 0.6633, 0.329, 0.9645], ["Zr", 0.7309, 0.7217, 0.6311], ["Zr", 0.2948, 0.9959, 0.7355], ["O", 0.4021, 0.192, 0.7189], ["P", 0.5402, 0.8543, 0.8887], ["O", 0.9693, 0.6139, 0.8393], ["Zr", 0.9198, 0.8098, 0.7553], ["O", 0.6823, 0.8444, 0.8793], ["O", 0.6686, 0.0556, 0.7186], ["P", 0.2544, 0.4807, 0.6216], ["P", 0.4774, 0.3352, 0.7016], ["O", 0.25, 0.5166, 0.9303], ["O", 0.6315, 0.3009, 0.6027], ["P", 0.0453, 0.7224, 0.8167], ["O", 0.5109, 0.9383, 0.8687], ["P", 0.7571, 0.7715, 0.8954], ["O", 0.2143, 0.326, 0.7468], ["O", 0.5047, 0.9995, 0.9683], ["O", 0.5772, 0.9753, 0.6562], ["O", 0.7197, 0.2735, 0.7473], ["Zr", 0.9272, 0.5947, 0.8832], ["Zr", 0.6559, 0.1212, 0.6266], ["O", 0.4211, 0.2903, 0.6721], ["O", 0.168, 0.7492, 0.6639], ["O", 0.1335, 0.9162, 0.6986], ["O", 0.4728, 0.1255, 0.9245], ["O", 0.1684, 0.8262, 0.6002], ["O", 0.7755, 0.209, 0.9045], ["O", 0.0013, 0.5273, 0.6018], ["O", 0.9987, 0.9885, 0.9659], ["O", 0.9848, 0.4383, 0.8862], ["P", 0.3706, 0.1796, 0.9328], ["O", 0.947, 0.1674, 0.7986], ["O", 0.6422, 0.6586, 0.9163], ["O", 0.1153, 0.1817, 0.6423], ["O", 0.197, 0.0035, 0.6413], ["O", 0.9916, 0.5157, 0.7575], ["O", 0.9499, 0.1362, 0.7456], ["O", 0.5018, 0.5243, 0.9652], ["O", 0.8846, 0.5199, 0.6533], ["O", 0.2623, 0.6458, 0.7558], ["O", 0.1675, 0.8634, 0.832], ["O", 0.6425, 0.8194, 0.966], ["O", 0.872, 0.2767, 0.6464], ["O", 0.1315, 0.0514, 0.7486], ["Zr", 0.6486, 0.115, 0.9387], ["Zr", 0.0427, 0.2846, 0.6719], ["O", 0.8813, 0.883, 0.9128], ["O", 0.0421, 0.485, 0.9642], ["O", 0.4768, 0.7235, 0.7061], ["O", 0.0072, 0.3031, 0.9268], ["O", 0.0334, 0.0156, 0.6017], ["Zr", 0.5126, 0.3685, 0.6333], ["P", 0.8697, 0.0743, 0.7754], ["P", 0.1187, 0.4167, 0.9463], ["O", 0.8122, 0.1452, 0.6005], ["O", 0.1281, 0.7918, 0.7553], ["O", 0.9336, 0.7989, 0.6486], ["O", 0.7281, 0.8165, 0.6672], ["O", 0.7149, 0.0605, 0.7697], ["O", 0.8753, 0.0793, 0.6793], ["Zr", 0.4723, 0.687, 0.9392], ["O", 0.3195, 0.6248, 0.6033], ["O", 0.3043, 0.1877, 0.6035], ["O", 0.6524, 0.2794, 0.655], ["O", 0.1558, 0.3279, 0.9671], ["Zr", 0.8313, 0.4712, 0.727], ["Zr", 0.0534, 0.8916, 0.9353], ["Zr", 0.9506, 0.9367, 0.6821], ["O", 0.343, 0.1672, 0.9653], ["O", 0.147, 0.4726, 0.6426], ["O", 0.871, 0.8594, 0.7181], ["O", 0.6762, 0.8262, 0.602]]}, "definitions": "The barrier for holes is the channel's valence edge less the insulator's, and that for electrons is the insulator's conduction edge less the channel's. By our own rule, the glass's valence edge passes over one filled level for every 20 anions, which in oxides usually puts it 0.2 to 0.7 eV under the highest, and with nitrogen can put it further. Its conduction edge passes over up to as many empty levels that are spread over fewer than ten atoms.", "run_times": ["r²SCAN and HSE06 on the channel's crystal (8 atoms): 8 s on 16 vCPUs (Intel Xeon).", "melt, quench and vibrations of the glass with PET-MAD, 6 runs (104 atoms): 822 to 900 s each on 4 vCPUs (Intel Xeon).", "r²SCAN relaxation of the glass in the DFT code, 6 runs (104 atoms): 122 to 902 s each on 16 vCPUs (AMD EPYC, Intel Xeon).", "levels of the glass in the DFT code, once with HSE06 and twice with dielectric-dependent PBE0, 6 runs (104 atoms): 188 to 591 s each on 16 vCPUs (AMD EPYC, Intel Xeon).", "melt and quench of the insulator on the channel with PET-MAD, 10 runs (284 atoms): 735 to 1,590 s each on 16 vCPUs (AMD EPYC, Intel Xeon).", "r²SCAN relaxation of the stack in the DFT code, 10 runs (380 atoms): 234 to 702 s each on 16 vCPUs (AMD EPYC, Intel Xeon)."]}